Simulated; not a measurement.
{"formula": "SrLa4Mg5", "space_group": "P4/mmm", "property": "orbital make-up of the electronic states", "method": {"name": "r²SCAN, with Löwdin's projections of the states", "program": "our DFT code", "known_error": "In our tests on 61 crystals, our DFT code and VASP agreed within 0.05 eV on a centre and 1 point on a share nine times in ten, but another choice of orbitals often changes a share by 10 to 60% of itself, and typically moves a centre by 0.1 eV, or by 0.3 for an early metal's d and 0.7 for a metal's p."}, "notes": ["Our DFT code projects the states on free atoms' orbitals, made orthogonal by Löwdin's method, and our own script averages over energy, so counts and shares are approximate.", "A shell's centre is the mean energy of the middle 80% of its filled states, over all its element's atoms, and its marks are the means around their 10% and 90% points. Its count includes its share of the bonds, so a formally empty shell has one too.", "Energies are from the Fermi level, and states are counted down to −12 eV, or −17 for La 5d. A shell may have gaps between its marks, so its centre is a mean and needn't be a level. Weight in a distant band can pull a mark far out, and the centre too.", "Densities of states are of both spins, and are converged to about 5%, except beside narrow peaks and in dips. Those at the Fermi level are averaged over about 0.1 eV, so beside a steep edge they take in its tail.", "The rest of the states lies in shells that aren't named, such as most elements' outer s, or in no orbital, as between the atoms. Most metals' empty p shells aren't projected on, so their neighbours' counts and shares take in part of that weight.", "The empty d shell of Sr is projected on for the shares, and not for the counts.", "The d shells of Sr and La are wide enough to take in part of the neighbours' states, so their weight in the filled states and at the Fermi level can be too high.", "The f shell of La is empty in the free atom, so its count is mixed in from other states, and its weight in the filled states and at the Fermi level depends much on the projection."], "caution": "The crystal's structure or ground state is in some doubt; see the notes after the results.", "values": {"filled_shells": {"La 5d": {"electrons_per_atom": 2.8, "centre_eV": -1.08, "lower_mark_eV": -2.7, "upper_mark_eV": -0.2}, "La 4f": {"electrons_per_atom": 0.1, "centre_eV": -0.6, "lower_mark_eV": -1.7, "upper_mark_eV": -0.1}}, "states_at_the_fermi_level_per_eV_per_atom": 0.84, "mean_states_per_eV_per_atom_in_ranges_from_the_fermi_level": {"−1.5 to 0 eV": 0.88, "−0.3 to 0 eV": 0.89, "0 to 0.3 eV": 0.93, "0 to 1.5 eV": 1.01}, "shares_at_the_fermi_level_percent": {"La 5d": 63, "Sr 4d": 9, "La 4f": 5, "the rest": 22}, "states_at_the_fermi_level_per_eV_per_atom_of_its_element": {"Sr 4d": 0.79, "La 5d": 1.32, "La 4f": 0.11}}, "structure": {"cell": {"a": 4.025, "c": 20.12}, "sites": [["Sr", "1a", 0, 0, 0], ["La", "2g", 0, 0, 0.2084], ["La", "2g", 0, 0, 0.4016], ["Mg", "1d", 0.5, 0.5, 0.5], ["Mg", "2h", 0.5, 0.5, 0.1116], ["Mg", "2h", 0.5, 0.5, 0.3047]], "relaxed_in": "r²SCAN", "starting_structure": "a calculated one from the Alexandria database"}, "ground_state": {"method": "r²SCAN", "program": "our DFT code", "energy_above_hull_meV_per_atom": 13, "magnetic_order": "ferrimagnetic", "kind_of_order_is_decided_in_this_method": false}, "notes_on_the_results": {"notes": ["Within 1.5 eV of the Fermi level the density of states, per eV and atom and averaged over about 0.1 eV, is highest (1.84) at the upper end of that range. Within 1.5 eV of the Fermi level it is lowest (0.27) at the lower end of that range.", "The remaining notes are on the crystal's structure and ground state.", "The magnetic order is undecided, since the lowest states are too close to rank with confidence. DFT often gives a metal weak moments that the real one lacks, so this one's may not be real."]}, "run_times": {"this_property": ["Our DFT code, r²SCAN single point with density of states, 2 runs (10 atoms, 243 k-points, 1,024-point k-mesh for the density of states, spin-polarised): 55 to 64 s each on 16 vCPUs (AMD EPYC).", "Of these, the runs added for the analysis of the shells (methods run: r²SCAN) used 17 vCPU-minutes.", "Of these, the runs added for the analysis of the Fermi level (methods run: r²SCAN) used 15 vCPU-minutes.", "A calculation may also rest on runs that weren't added for it."]}}